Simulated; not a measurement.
{"formula": "NbAgZn6", "space_group": "P4/mmm", "property": "electric field gradients and quadrupole couplings", "method": {"name": "r²SCAN", "program": "dft", "known_error": "In our tests on 74 crystals, 83 quadrupole couplings of various elements lay typically 10% from the measured ones, and within 25% four times in five, though small ones can be far off."}, "caution": "Some of these results are doubtful; see the notes after them.", "structure": {"cell": {"a": 4.069, "c": 7.189}, "sites": [["Nb", "1a", 0, 0, 0], ["Ag", "1b", 0, 0, 0.5], ["Zn", "1c", 0.5, 0.5, 0], ["Zn", "1d", 0.5, 0.5, 0.5], ["Zn", "4i", 0, 0.5, 0.2526]], "relaxed_in": "r²SCAN", "starting_structure": "a calculated one from the Alexandria database"}, "values": {"sites": null}, "ground_state": {"method": "r²SCAN", "program": "dft", "energy_above_hull_meV_per_atom": 65, "magnetic_order": "none"}, "notes_on_the_results": {"notes": ["The gradients are for atoms at rest. Vzz is the tensor's principal value of largest size, in 10²¹ V/m², and η its asymmetry. C_Q is the size of eQVzz/h, for ⁹³Nb, which has spin 9/2 and Q = −320 mb (Stone, IAEA, INDC(NDS)-0833, 2021). A site's number counts its element's sites in the structure's order. None is given as a value, since a gradient at Nb didn't settle.", "The gradient at Nb didn't settle, since its Vzz of about +0.17 changes by 0.06 on a coarser mesh of k-points.", "Vzz at other sites: Ag −1.31, Zn1 +5.86, Zn2 +3.39, Zn3 −2.93.", "At another element's site that isn't called unsure, a coarser mesh of k-points may change the gradient by up to a quarter, or by 0.04 × 10²¹ V/m² where it is small."]}, "run_times": {"this_property": ["r²SCAN single point with electric field gradients (8 atoms, 3,136 k-points): 17 s on 16 vCPUs (AMD EPYC).", "r²SCAN single point with electric field gradients (8 atoms, 1,452 k-points): 16 s on 4 vCPUs (AMD EPYC).", "Together these used 5.6 vCPU-minutes."]}}